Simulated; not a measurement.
{"formula": "KPdF3", "space_group": "Pm-3m", "property": "altermagnetism and spin splitting", "method": {"name": "r²SCAN", "program": "dft", "known_error": "Its classing of a given order agreed with a second analysis for all 137 antiferromagnets in our tests, so it is as sure as the calculated order and structure."}, "notes": ["In the calculated order, spins are opposed in all of the Pd–Pd pairs at 4.26 Å and in none at 6.03 Å. The real crystal's pattern can be another.", "The remaining notes are on the crystal's structure and ground state.", "A real form can lie above another if it is made at high pressure or temperature. DFT can also misrank two forms, as r²SCAN puts rutile above anatase, and hcp Co above bcc.", "r²SCAN can choose the wrong magnetic order, or give one to a crystal that really has none."], "caution": "The crystal's structure or ground state is in some doubt; see the notes after the results.", "structure": {"cell": {"a": 4.265}, "sites": [["K", "1a", 0, 0, 0], ["Pd", "1b", 0.5, 0.5, 0.5], ["F", "3c", 0, 0.5, 0.5]], "relaxed_in": "r²SCAN", "starting_structure": "a calculated one from the Materials Project"}, "values": {"is_altermagnet": false, "largest_spin_moment_within_a_sphere_μB": 1.21}, "ground_state": {"method": "r²SCAN", "program": "dft", "energy_above_hull_meV_per_atom": 7, "magnetic_order": "antiferromagnetic"}, "notes_on_the_results": {"notes": ["It isn't an altermagnet, since a translation takes one spin's atoms to the other's, which makes the two spins' bands the same at every k-point. None of the orders that were searched is one.", "The remaining notes are on the crystal's structure and ground state.", "The crystal lies 7 meV per atom above another structure of this formula, one from our own calculations in space group Pnma.", "Without a U, the gap in r²SCAN of a compound with moments on an open d shell can be several times too narrow."]}}